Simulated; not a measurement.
{"formula": "Tl4Ce3MnSe8", "space_group": "R-3m", "property": "orbital make-up of the electronic states", "method": {"name": "r²SCAN+rVV10, with Löwdin's projections of the states", "program": "our DFT code", "known_error": "In our tests on 61 crystals, our DFT code and VASP agreed within 0.05 eV on a centre and 1 point on a share nine times in ten, but another choice of orbitals often changes a share by 10 to 60% of itself, and typically moves a centre by 0.1 eV, or by 0.3 for an early metal's d and 0.7 for a metal's p."}, "notes": ["Our DFT code projects the states on free atoms' orbitals, made orthogonal by Löwdin's method, and our own script averages over energy, so counts and shares are approximate.", "A shell's centre is the mean energy of the middle 80% of its filled states, over all its element's atoms, and its marks are the means around their 10% and 90% points. Its count includes its share of the bonds, so a formally empty shell has one too.", "Energies are from the Fermi level, and states are counted down to −12 eV, or −17 for Tl 6s, Tl 6p, Ce 5d and Se 4p. A shell may have gaps between its marks, so its centre is a mean and needn't be a level. Weight in a distant band can pull a mark far out, and the centre too.", "Densities of states are of both spins, and are converged to about 5%, except beside narrow peaks and in dips. Those at the Fermi level are averaged over about 0.1 eV, so beside a steep edge they take in its tail.", "Most metals' empty p shells aren't projected on, so their neighbours' counts and shares take in part of that weight.", "The d shell of Ce is wide enough to take in part of the neighbours' states, so its weight in the filled states and at the Fermi level can be too high.", "These states are calculated without spin–orbit coupling, which would split Ce 4f, Se 4p and Tl 6p.", "The remaining notes are on the crystal's structure and ground state.", "r²SCAN leaves the 4f electron of trivalent Ce at the Fermi level, which can make an insulator a metal. A partly filled 4f shell has several states in r²SCAN, and a calculation can end in one that is up to 0.1 eV per atom above the lowest.", "Without a U, r²SCAN+rVV10 can turn an insulating sulfide or selenide with moments into a metal, as r²SCAN did GaV₄S₈ in our tests, though most such metals had no gap in HSE06 either.", "r²SCAN+rVV10 can give a metal moments that are too large, or that the real one lacks, and can choose the wrong order."], "caution": "The crystal's structure or ground state is in some doubt; see the notes after the results.", "values": {"filled_shells": {"Tl 6s": {"electrons_per_atom": 1.9, "centre_eV": -4.74, "lower_mark_eV": -6.1, "upper_mark_eV": -1.2}, "Tl 6p": {"electrons_per_atom": 0.9, "centre_eV": null, "lower_mark_eV": null, "upper_mark_eV": -1.7}, "Ce 5d": {"electrons_per_atom": 1.9, "centre_eV": null, "lower_mark_eV": null, "upper_mark_eV": -1.5}, "Ce 4f": {"electrons_per_atom": 1.1, "centre_eV": -0.5, "lower_mark_eV": -2.0, "upper_mark_eV": 0.0}, "Mn 3d": {"electrons_per_atom": 5.3, "centre_eV": -3.18, "lower_mark_eV": -3.7, "upper_mark_eV": -1.4}, "Se 4p": {"electrons_per_atom": 4.6, "centre_eV": -2.37, "lower_mark_eV": -4.1, "upper_mark_eV": -1.1}}, "states_at_the_fermi_level_per_eV_per_atom": 0.89, "mean_states_per_eV_per_atom_in_ranges_from_the_fermi_level": {"−1.5 to 0 eV": 0.51, "−0.3 to 0 eV": 0.42, "0 to 0.3 eV": 0.21, "0 to 1.5 eV": 1.18}, "shares_at_the_fermi_level_percent": {"Ce 4f": 99}, "states_at_the_fermi_level_per_eV_per_atom_of_its_element": {"Tl 6s": 0.004, "Tl 6p": 0.004, "Ce 5d": 0.007, "Ce 4f": 4.71, "Mn 3d": 0.006, "Se 4p": 0.008}}, "structure": {"cell": {"a": 8.386, "c": 22.963}, "sites": [["Tl", "3a", 0, 0, 0], ["Tl", "9e", 0.5, 0, 0], ["Ce", "9d", 0.5, 0, 0.5], ["Mn", "3b", 0, 0, 0.5], ["Se", "6c", 0, 0, 0.2382], ["Se", "18h", 0.1609, 0.8391, 0.5681]], "relaxed_in": "r²SCAN+rVV10", "starting_structure": "a calculated one from the Alexandria database"}, "ground_state": {"method": "r²SCAN+rVV10", "program": "our DFT code", "energy_above_hull_meV_per_atom": 22, "magnetic_order": "antiferromagnetic", "kind_of_order_is_decided_in_this_method": false}, "notes_on_the_results": {"notes": ["Part of Tl 6p lies far down, among the s bands, which pull its lower mark down to −12.5 eV, and can pull its centre too, which comes out at −4.36 eV, so neither is given as a value.", "Part of Ce 5d lies far down, among the s bands, which pull its lower mark down to −11.6 eV, and can pull its centre too, which comes out at −3.52 eV, so neither is given as a value.", "Within 1.5 eV of the Fermi level the density of states, per eV and atom and averaged over about 0.1 eV, is highest (4.84) at +1.45 eV. Unaveraged, it is under 0.002, as in a gap or a very light band, from about +0.02 to +0.72 eV.", "The remaining notes are on the crystal's structure and ground state.", "The magnetic order is undecided, since the lowest states are too close to rank with confidence.", "The ground state's Fermi level lies less than 0.1 eV below a gap of about 0.7 eV, with 2 holes between them for every 32 atoms.", "A further run with spin–orbit coupling ended with markedly other moments than the ground state's, which may or may not be the coupling's doing."]}, "run_times": {"this_property": ["Our DFT code, r²SCAN+rVV10 single point with density of states (32 atoms, 5×5×5 k-mesh, 9×9×9 k-mesh for the density of states, spin-polarised): 19 min on 16 vCPUs (Intel Xeon)."]}}